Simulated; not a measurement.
{"formula": "Ba2Sc2Bi2S", "space_group": "I4/mmm", "property": "optical response and colour of a metal", "method": {"name": "r²SCAN+rVV10", "program": "dft", "known_error": "In our tests on 21 metals, its reflectance near 633 nm missed the measured one by 4 percentage points in the median, but by 19 to 28 in copper, TiN and AuAl₂, and in an earlier test by 38 in VN."}, "notes": ["The spectrum is that of independent particles, without local fields or spin–orbit coupling. The free electrons' damping isn't calculated, but taken as 0.1 eV. The transitions between bands are smeared by 0.1 eV, and their lifetimes, which would smooth peaks and dips, are left out.", "A reflectance is a flat surface's at normal incidence, and the colour is that of its mirror reflection in daylight. They and ε are means over polarisations. The film is free-standing and has that mean ε, and the sunlight is AM1.5G. The sphere is far smaller than the wavelength, and a value for a range is a mean over photon energy.", "These are the figures of the magnetic order that is given, and can change much with that order. The plasma energy and colour can be far off if the moments are false.", "The lowest plasmon is taken as the first energy at which ε₁ rises through zero with an ε₂ under 2, or under 5 if that zero is sharp. The strongest peak of energy loss can lie far higher. Over 8 eV ε₁ often grazes zero, so the plasmon can be many eV wide, and another zero could have counted. Its energy hasn't been tested against measurement."], "caution": "The crystal's structure or ground state is in some doubt; see the notes after the results.", "structure": {"cell": {"a": 4.948, "c": 17.868}, "sites": [["Ba", "4e", 0, 0, 0.1732], ["Sc", "4c", 0, 0.5, 0], ["Bi", "4e", 0, 0, 0.383], ["S", "2a", 0, 0, 0]], "relaxed_in": "r²SCAN+rVV10", "starting_structure": "a calculated one from the Alexandria database"}, "values": {"unscreened_plasma_energy_of_free_electrons_eV": 2.08, "least_unscreened_plasma_energy_over_polarisations_eV": 1.53, "polarisation_of_plasmon_and_onset": "across c", "lowest_plasmon_eV": 11.1, "interband_onset_eV": null, "reflectance_percent": {"450 nm": 36, "550 nm": 35, "633 nm": 36, "650 nm": 36}, "permittivity_at_633_nm": {"ε1": 8.0, "ε2": 9.6}, "interband_ε2": {"0.5 eV": 26, "0.75 eV": 12, "1 eV": 7.4, "1.25 eV": 5.2, "1.5 eV": 6.3, "2 eV": 9.7, "3 eV": 9.9, "5 eV": 6.5}, "colour_CIELAB": {"L*": 66, "a*": 1, "b*": 0, "C*": 1}, "sunlight_absorbed_by_an_opaque_piece_percent": 63, "daylight_through_a_10_nm_film_percent": 41, "width_of_hyperbolic_range_eV": 0.0, "absorption_of_a_small_sphere_in_water_um2_per_um3": {"400 to 700 nm": 14, "700 to 1350 nm": 7.2}, "mean_interband_ε2_from_800_to_2500_nm": 9.9}, "ground_state": {"method": "r²SCAN+rVV10", "program": "dft", "energy_above_hull_meV_per_atom": 21, "magnetic_order": "ferromagnetic", "kind_of_order_is_decided_in_this_method": false}, "notes_on_the_results": {"notes": ["The free electrons' plasma energy is 2.08 eV (2.3 across c and 1.5 along c). The plasmon is given for light polarised across c, where the crystal conducts best. That polarisation's ε₁ first rises through zero at 1.03 eV, but with an ε₂ of 9.8 that is too damped to count as a plasmon. The lowest zero that is sharp, or has little loss, is the plasmon at 11.10 eV.", "Up to 8 eV, the mean ε₂ of the transitions between bands has local peaks of 11 at 3.8 eV and 4.7 at 6.7 eV. For light polarised across c, the ε₂ of the transitions between bands is already over 1 at 0.3 eV, the lowest energy that is looked at, so no onset is given. A clear window, in which it stays under 1 just above the plasmon, is looked for only where the plasmon lies under 5 eV.", "At 633 nm, depending on the polarisation, it reflects 35% across c and 38% along c, a contrast of 3 points.", "Between 0.5 and 5 eV, a small sphere of it in water absorbs with its most prominent peak at 0.90 eV, where its cross-section for each volume is 9.6 μm² per μm³ and ε is 0.33 + 4.8i for the polarisation that absorbs most. By 5 eV that cross-section has risen further, to 75. The sphere's plasmon needs ε₁ near −3.5 and a small ε₂.", "From 5.98 eV to 6.41 eV, ε₁ is negative for one polarisation and positive for another, and that is the widest of several such stretches. But to count as hyperbolic it has to be larger in size than ε₂ in both, and no such range is 0.05 eV wide. Within that stretch it comes nearest at 6.16 eV, where ε is 0.68 + 4.3i across c and −1.2 + 3.2i along c.", "The remaining notes are on the crystal's structure and ground state.", "The magnetic order is undecided, since the lowest states are too close to rank with confidence. DFT often gives a metal weak moments that the real one lacks, so this one's may not be real."]}, "run_times": {"this_property": ["r²SCAN+rVV10 single point with independent-particle optics (7 atoms, 392 k-points, 196-point k-mesh for the optics, 121 bands, k·p interpolation between the k-points, spin-polarised): 34 s on 16 vCPUs (AMD EPYC)."]}}